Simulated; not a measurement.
{"formula": "La3AlGe2", "space_group": "Pnma", "property": "relaxed structure and formation energy", "method": {"name": "r²SCAN", "program": "dft", "known_error": "On alloys and other crystals with few anions or none in our tests, it missed measured formation enthalpies by 0.05 eV per atom and volumes by 1.5% on average. Its competing phases and elements may have used any of our builds. Put on one zero, their energies agreed within 0.13 meV per atom in nine of ten, but about one magnetic run in fifty ended in another state."}, "notes": ["A learned potential took the relaxation's first steps, and DFT finished it. No distortion of lower symmetry was looked for, except any that an order of spins or orbitals brings, so the crystal may be unstable against one.", "The hull is built from a list of measured and predicted phases of these elements, in the same method. Most of those were relaxed by a learned potential and then loosely by DFT, which in a few left the potential's cell as it was.", "The states at the Fermi level are averaged over about 0.1 eV.", "A label such as La1 counts that element's sites, in the structure's order.", "The formation energy is relative to double hcp La, fcc Al and diamond Ge.", "Our list of phases has no other structure of this formula, so none was compared.", "r²SCAN can give a metal moments that are too large, or that the real one lacks, and can choose the wrong order."], "caution": "Some of these results are doubtful; see the notes after them.", "structure": {"cell": {"a": 12.362, "b": 4.33, "c": 12.416}, "sites": [["La", "4c", 0.0629, 0.25, 0.1149], ["La", "4c", 0.191, 0.25, 0.7966], ["La", "4c", 0.3809, 0.25, 0.0616], ["Al", "4c", 0.1379, 0.25, 0.3648], ["Ge", "4c", 0.304, 0.25, 0.4878], ["Ge", "4c", 0.4641, 0.25, 0.8165]], "relaxed_in": "r²SCAN", "before_relaxation": {"source": "a calculated one from the Alexandria database", "space_group": "Pnma", "cell": {"a": 12.345, "b": 4.33, "c": 12.35}, "sites": [["La", "4c", 0.0627, 0.25, 0.115], ["La", "4c", 0.1973, 0.25, 0.7908], ["La", "4c", 0.3794, 0.25, 0.0604], ["Al", "4c", 0.134, 0.25, 0.3665], ["Ge", "4c", 0.3075, 0.25, 0.4847], ["Ge", "4c", 0.4684, 0.25, 0.8124]]}}, "values": {"formation_energy_eV_per_atom": -0.805, "energy_above_hull_meV_per_atom": 67, "cohesive_energy_eV_per_atom": 4.66, "band_gap_eV": 0.0, "states_at_fermi_level_per_eV_per_atom": 0.57, "unenhanced_sommerfeld_coefficient_mJ_per_K2_per_mol_of_atoms": 1.35, "density_g_per_cm3": 5.89, "volume_Å3_per_atom": 27.69, "magnetic_order": "antiferromagnetic", "kind_of_order_is_decided_in_this_method": false, "net_moment_μB_per_formula_unit": 0.0, "dimensions_of_bonding": 3, "is_polar": false, "nearest_neighbours_Å": {"Al–Ge": 2.56, "La–Ge": 3.14}, "neighbours": {"La1": "5 Ge (2 at 3.14, 2 at 3.33 and 1 at 3.45 Å), 1 Al at 3.24 Å and 5 La (2 at 3.90, 2 at 3.97 and 1 at 3.99 Å)", "La2": "4 Ge (1 at 3.14, 2 at 3.21 and 1 at 3.39 Å), 2 Al at 3.14 Å and 5 La (2 at 3.74, 2 at 3.97 and 1 at 4.04 Å)", "La3": "5 Ge (1 at 3.21, 2 at 3.26 and 2 at 3.28 Å), 3 Al (2 at 3.27 and 1 at 3.31 Å) and 6 La at 3.74 to 4.04 Å", "Al": "3 Ge (1 at 2.56 and 2 at 2.58 Å) and 6 La at 3.14 to 3.31 Å", "Ge1": "1 Al at 2.56 Å and 7 La at 3.14 to 3.45 Å [1 more La at 4.08 Å]", "Ge2": "2 Al at 2.58 Å (114° apart) and 7 La at 3.14 to 3.39 Å"}, "lowest_mixture_of_other_formulas": [{"formula": "La4Ge3", "space_group": "I-43d", "share_of_atoms": 0.583, "formation_energy_eV_per_atom": -0.974, "structure_is_by_analogy": true}, {"formula": "La3Al2Ge2", "space_group": "Immm", "share_of_atoms": 0.292, "formation_energy_eV_per_atom": -0.808, "structure_is_from": "our own calculations"}, {"formula": "LaAl2", "space_group": "Fd-3m", "share_of_atoms": 0.125, "formation_energy_eV_per_atom": -0.541, "structure_is_from": "the Materials Project"}], "energy_above_that_mixture_meV_per_atom": 67}, "notes_on_the_results": {"notes": ["The relaxed crystal is itself among the listed phases, one from Alexandria.", "The magnetic order is undecided, since the lowest states are too close to rank with confidence."]}, "run_times": {"relaxation_and_ground_state": ["The learned potential PET-MAD, first guess at the structure, which DFT may not use (24 atoms): 13 s on 4 vCPUs (AMD EPYC).", "r²SCAN single point (24 atoms, 20 k-points, spin-polarised): 55 s on 4 vCPUs (Intel Xeon).", "r²SCAN single point, 16 runs: from 10 s (24 atoms, 84 k-points, light settings) to 2.9 min (48 atoms, 48 k-points, spin-polarised, light settings) on 16 vCPUs, summing to 26 min.", "r²SCAN relaxation (24 atoms, 81 k-points, spin-polarised, 6 steps): 85 s on 16 vCPUs (Intel Xeon).", "r²SCAN single point with band energies (24 atoms, 144 k-points, bands at 100 k-points, spin-polarised): 4.0 min on 16 vCPUs (Intel Xeon).", "Together these used 8.4 vCPU-hours."]}}